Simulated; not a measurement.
{"material": "amorphous Si₉₅B₅ oxynitride with 5% N", "nominal_atomic_percent": {"B": 1.71, "N": 3.29, "O": 62.54, "Si": 32.46}, "how_its_cells_were_made": "The learned potential PET-MAD-S 1.6 cooled 6 melts of about 101 atoms (starting temperature 4300 to 4500 K) at 120 K/ps, with its pressure corrected to DFT's, to 45% of their starting temperature, and then to 300 K in a few ps. VASP, in r²SCAN+rVV10 without spin, then relaxed each glass's atoms and volume at 0 K. Springs kept the hot anions from pairing. So fast a quench leaves more disorder than a real glass has, and the composition may really crystallise or unmix.", "cell": "Number 6 of 6. One cell's values scatter about the glass's.", "atoms_in_the_cell": {"B": 1, "N": 3, "O": 63, "Si": 33}, "structure": {"method": "A learned potential's quench, last relaxed in r²SCAN+rVV10 by our DFT code.", "cubic_cell_side_angstrom": 11.331, "positions_angstrom": {"B": [[1.08, 6.95, 7.76]], "N": [[11.04, 5.2, 5.82], [0.64, 4.52, 3.22], [9.42, 6.58, 8.01]], "O": [[0.68, 2.74, 1.02], [6.95, 5.72, 4.82], [1.92, 3.69, 5.4], [2.07, 6.25, 4.81], [1.84, 1.2, 6.3], [6.82, 5.35, 9.84], [4.51, 6.49, 5.76], [0.54, 6.3, 8.88], [5.63, 9.72, 10.14], [5.31, 3.08, 9.12], [4.45, 6.4, 2.13], [2.14, 11.14, 1.43], [9.81, 9.46, 3.86], [7.93, 7.68, 3.35], [3.42, 3.08, 7.38], [0.21, 7.65, 6.91], [9.34, 8.76, 1.35], [2.91, 4.02, 1.8], [8.19, 8.99, 7.54], [4.54, 4.86, 11.29], [11.25, 10.79, 5.68], [9.51, 5.06, 10.13], [6.7, 6.81, 7.15], [8.54, 0.17, 6.79], [11.32, 0.6, 8.06], [4.36, 5.33, 8.7], [8.24, 2.48, 5.41], [1.98, 1.96, 3.1], [3.99, 8.74, 0.61], [0.85, 3.08, 7.81], [8.97, 7.14, 5.73], [7.44, 10.07, 2.7], [9.61, 2.48, 7.64], [5.67, 4.35, 6.71], [0.26, 11.28, 3.13], [1.75, 10.62, 10.2], [10.94, 2.38, 9.99], [1.83, 10.2, 7.57], [6.98, 2.01, 7.56], [7.68, 4.13, 0.63], [10.99, 6.78, 1.82], [0.55, 9.08, 0.71], [9.35, 0.67, 4.03], [9.43, 5.61, 3.65], [6.68, 0.79, 4.04], [6.15, 10.6, 7.67], [6.34, 0.81, 9.82], [9.41, 2.03, 0.76], [2.49, 6.54, 0.84], [2.39, 6.88, 7.37], [5.02, 9.9, 3.81], [7.09, 9.85, 5.33], [3.19, 8.66, 5.43], [3.33, 8.79, 9.32], [5.22, 7.2, 10.28], [3.93, 11.28, 8.85], [10.32, 7.47, 10.63], [9.96, 4.35, 1.56], [7.92, 2.97, 9.75], [2.91, 8.5, 2.9], [11.17, 0.28, 0.26], [2.67, 10.89, 4.03], [8.07, 2.76, 2.86]], "Si": [[8.66, 9.01, 2.79], [10.64, 5.37, 2.57], [1.08, 10.58, 0.33], [7.49, 10.27, 6.84], [8.03, 4.44, 10.4], [1.8, 0.36, 2.92], [8.07, 1.66, 4.04], [6.66, 2.22, 9.12], [3.0, 7.08, 5.85], [8.28, 6.47, 4.32], [10.43, 6.49, 6.56], [4.65, 3.94, 7.91], [1.04, 4.96, 4.89], [4.51, 8.6, 10.42], [8.18, 7.41, 7.28], [5.23, 5.63, 10.04], [8.4, 1.8, 6.85], [2.68, 10.23, 8.95], [11.0, 2.15, 8.4], [10.66, 8.0, 0.79], [3.44, 7.64, 1.66], [1.52, 3.31, 2.3], [5.92, 5.82, 6.09], [10.3, 6.34, 9.46], [3.47, 9.48, 4.06], [6.5, 10.5, 3.96], [2.0, 2.77, 6.71], [3.59, 5.33, 1.18], [5.51, 10.95, 9.11], [8.75, 3.29, 1.51], [0.89, 11.33, 6.86], [10.92, 1.87, 0.18], [10.5, 10.89, 4.23]]}}, "density": {"method": "The volume that VASP's r²SCAN+rVV10 gave after the learned potential's quench.", "known_error": "It was 4% from the measured density (root mean square) in 45 oxide glasses and dense films.", "g_per_cm3": 2.27}, "thermal_conductivity": {"method": "Calculated by the harmonic theory of Allen and Feldman, in r²SCAN+rVV10 without spin, by our plane-wave PAW DFT code. That relaxed the cell's atoms again at its volume, to 0.003 eV/Å, and found its force constants by perturbation theory, at 500 eV and Γ. They were interpolated to 4×4×4 wavevectors, with the long-ranged forces of the Born charges. A mode's diffusivity sums its couplings to the others by the heat flux, and we gave that sum's delta function a Gaussian's standard deviation of 1.6 meV, which is four spacings of the lower half of the modes. The modes have Bose–Einstein statistics, and the structure is frozen at every temperature. Anharmonicity, the long free paths of sound waves, any electrons' heat and a film's interfaces are left out.", "known_error": "It usually reads low, and it failed its check on films. For about 55 bulk oxide glasses at room temperature, it gave a median 0.8 of the measured value, and 0.65 to 1.1 for eight in ten. About a quarter of those were measured as diffusivities, which we multiplied by our own heat capacities. For 19 oxide and nitride films the median was 0.8 too, but that range was 0.5 to 1.6, and it predicted the changes between one laboratory's films no better than assuming none. In–Zn and In–Ga–Zn oxides read 0.45 to 0.75, and no oxide of Hf or Zr could be checked. Other temperatures are nearly unchecked, and the cold values can be much lower still, as Si₃N₄'s was at 100 K.", "at_300_k_w_per_m_k": 0.969, "along_x_y_and_z_at_300_k_w_per_m_k": [1.02, 0.95, 0.937], "by_temperature_w_per_m_k": {"100 K": 0.463, "150 K": 0.657, "200 K": 0.794, "250 K": 0.893, "300 K": 0.969, "400 K": 1.07, "500 K": 1.14, "600 K": 1.18}}, "dielectric_response": {"method": "Perturbation theory in r²SCAN+rVV10 by our DFT code, on a shifted 2×2×2 mesh, with the ions' part from the harmonic modes at Γ. One soft mode can dominate that part in a cell.", "known_error": "These weren't themselves checked against measurements. In 356 oxide cells both constants were a median 2% above those of a method in VASP, whose static constant erred by about 25% against measured oxides. That one was 1.6 to 1.8 times too high for five of nine films with much La or Zr, and only 0.4 to 0.6 of the four highest measured constants, those of Nb₂O₅, SrTa₂O₆, LaLuO₃ and a bismuth borate.", "electronic_dielectric_constant": 2.22, "static_dielectric_constant": 3.91, "mean_born_charges_e": {"B": 2.07, "N": -1.89, "O": -1.62, "Si": 3.19}}, "run_times": ["r²SCAN+rVV10 relaxation, perturbation theory with a field and Allen–Feldman sums in our DFT code (100 atoms): 509 s on 16 vCPUs (AMD EPYC)."]}